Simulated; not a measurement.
{"property": "migration barrier of a dopant or an impurity", "host": "InGaAs2", "host_structure": "ordered zinc-blende", "guest": "Co", "defect": "interstitial Co", "charge": 1, "unpaired_electrons": 2, "choice_of_charge": "A rough first look in r²SCAN tried the charges +2, +1 and 0. This one was taken as the lowest of those over part of the gap. It needn't be the stable one at a given Fermi level.", "definition": "The highest point of the lowest path that was found on which the guest can travel without end in at least one direction, counted from the defect's lowest form (a form is a relaxed local minimum), at a fixed charge and spin. As for diffusion in equilibrium, the path needn't pass through that form, though a guest that starts there has to get out of it first. The guest may take a host atom's site while that atom stays beside it (within 3.3 Å for the lowest form, unless the path has a lower one, and about 4.7 Å on the way, or 0.3 Å more in the larger cell). It leaves out the energy to form the defect, and any trapping at others.", "method": "Plane-wave PAW DFT in our DFT code, on the host's r²SCAN lattice, with the supercell fixed and all atoms free. Forms were relaxed from many starts and joined by climbing-image elastic bands, in r²SCAN at 420 eV, in 64 sites with 2×2×2 k-points. The search then went on from its low forms and hops in 144 sites with one mean-value k-point. In all it took 102 relaxations and 38 bands in r²SCAN. r²SCAN's barrier is from single points on the deciding structures, at 520 eV with 2×2×2 k-points. HSE06's adds to each of those the change from r²SCAN to HSE06 in the 64-site cell, where both relaxed the forms and the bands. HSE06 had no search of its own. The number of unpaired electrons was held, and a path on which it changes could be lower. A charged cell has a uniform background, and no correction, which would nearly cancel in a barrier. There is no zero-point, thermal, spin–orbit or added dispersion term.", "known_errors": "Against measured barriers of interstitials, r²SCAN missed 13 in covalent semiconductors, mostly silicon, by 0.11 eV on average (at worst 0.75 too low); 5 of H, Li and He in TiO₂, SnO₂ and In₂O₃ by 0.42 eV on average (at worst 1.15 too low); and 10 loosely measured ones, most in nitrides, by 0.43 eV on average (at worst 1.15 too low). HSE06 did about as well. None was of a halogen or in HfO₂, ZrO₂ or Al₂O₃, and a measured barrier can include trapping or be along a harder direction. The search can miss a lower form or path. A second one, with other random starts and twice the effort, moved 3 of 97 barriers by over 0.1 eV. VASP, on the same structures, came within 0.02 eV of 18 r²SCAN barriers of closed-shell defects in hosts with a gap, on average, and 0.11 at worst.", "doubts": ["Some of these results are doubtful; see the notes after them."], "migration_barrier_eV": {"r2SCAN": 0.22, "HSE06": null}, "r2SCAN_barrier_is_for_travel": "within the (0 0 1) plane", "why_null": {"HSE06": "Its elastic band in the smaller cell didn't converge to a saddle."}, "directions": {"about": "These are r²SCAN's as relaxed, and those by extent count from form A. Directions and planes are in the conventional cell, and stand for their equivalents, which together may span more dimensions than one path does. All but the lowest had a lighter search, and so are upper bounds.", "r2SCAN_barriers_by_extent_of_travel_eV": {"within the (0 0 1) plane": 0.23, "in all three dimensions": 0.4}}, "path": {"about": "Structures and energies here are r²SCAN's as relaxed, before the final single points, and energies count from form A. A letter stands for all of a form's copies by symmetry, and a hop may be taken either way. Up to five of the lowest forms are listed, with those on the path. Other atoms than those named may lie well off their sites.", "forms": {"A": {"r2SCAN_energy_eV": 0.0, "is": "Co between the sites. Nearest to the guest are 2 Ga at 2.53 to 2.55 Å, 1 As at 2.65 Å, 2 In at 2.80 to 2.81 Å and 4 As at 2.89 to 2.92 Å."}, "B": {"r2SCAN_energy_eV": 0.02, "is": "Co between the sites. Nearest to the guest are 3 As at 2.37 to 2.46 Å, 2 Ga at 2.65 Å and 1 In at 2.76 Å."}, "C": {"r2SCAN_energy_eV": 0.02, "is": "Co between the sites. Nearest to the guest are 3 As at 2.39 to 2.49 Å, 1 Ga at 2.41 Å, 1 Ga at 2.70 Å and 1 In at 2.78 Å."}, "D": {"r2SCAN_energy_eV": 0.16, "is": "Co between the sites. Nearest to the guest are 3 As at 2.45 to 2.58 Å, 1 Ga at 2.63 Å and 2 In at 2.76 Å."}, "E": {"r2SCAN_energy_eV": 0.18, "is": "Co between the sites. Nearest to the guest are 4 As at 2.58 to 2.62 Å, 4 In at 2.99 to 3.03 Å and 2 Ga at 2.99 to 3.01 Å."}}, "hops": [{"hop": 1, "between": ["A", "B"], "largest_moves": "Co by 1.8 Å", "r2SCAN_energies_along_it_eV": [0.0, 0.23, 0.07, 0.03, 0.02], "is_the_highest": true, "its_moments_or_occupations_change_on_the_way": true}, {"hop": 2, "between": ["B", "C"], "largest_moves": "Co by 0.4 Å", "r2SCAN_energies_along_it_eV": [0.02, 0.03, 0.03, 0.02, 0.01]}, {"hop": 3, "between": ["C", "C"], "largest_moves": "Co by 1.5 Å", "r2SCAN_energies_along_it_eV": [0.01, 0.02, 0.07, 0.03, 0.03, 0.01]}], "a_sequence_of_hops_that_repeats": [1, 2, 3, 2, 1], "at_the_highest_saddle": "Nearest to the guest are 1 Ga at 2.35 Å, 2 As at 2.43 to 2.46 Å, 1 As at 2.68 Å, 1 Ga at 2.69 Å and 1 In at 2.77 Å."}, "r2SCAN_as_relaxed_by_sites_in_the_supercell_eV": {"64": 0.22, "144": 0.23, "64, for the larger cell's form and saddle": 0.22}, "structures": {"about": "The cells are the host's r²SCAN ones. The atoms are those within 4.5 Å of the guest, in Å from it, as r²SCAN relaxed them. The saddle needn't lie beside the lowest form.", "space_group": "P-4m2 (115)", "conventional_cell_ang": [[4.153, 0.0, 0.0], [0.0, 4.153, 0.0], [0.0, 0.0, 5.924]], "supercell_ang": [[12.458, 0.0, 11.847], [0.0, 12.458, 11.847], [0.0, -12.458, 11.847]], "lowest_form": ["Co 0.00 0.00 0.00", "Ga 0.02 2.15 1.32", "Ga 0.02 -2.17 1.33", "As 0.02 -0.01 2.65", "In -2.14 -0.01 -1.80", "In 2.16 -0.01 -1.80", "As -2.04 2.04 -0.11", "As -2.03 -2.06 -0.11", "As 2.07 2.04 -0.11", "As 2.07 -2.06 -0.11", "As 0.01 -0.01 -3.32"], "highest_saddle": ["Co 0.00 0.00 0.00", "Ga -0.68 -2.04 0.95", "As -0.63 0.30 2.32", "As 1.53 -1.85 -0.54", "As 1.43 2.21 -0.47", "Ga -0.68 2.42 0.97", "In 1.57 0.19 -2.28", "As -2.69 -1.86 -0.49", "In -2.64 0.24 -2.09", "As -2.69 2.32 -0.48", "As -0.60 0.22 -3.74", "Ga 3.59 -1.84 0.87", "In 1.50 0.24 3.86", "As 3.56 0.21 2.24", "Ga 3.55 2.27 0.87"]}, "notes_on_the_results": {"doubts": ["The search reached its limit of time before it had tried every likely hop, so a lower path is likelier than usual."]}, "warnings_in_any_run_including_those_set_aside": {"cutoff_below_recommended": "The cutoff of 420 eV is below the recommended 500 eV.", "changed_orbitals": "An atom's p, d or f electrons moved to other orbitals or atoms between two SCF runs.", "neb_electronic_states": "The barrier may be based on energies from two different electronic states.", "neb_end_point": "The last end point is at least 0.019 eV higher than another geometry on the same side of the energy maximum, so the barrier from this end point is underestimated.", "band_order_not_read": "Two electronic states cross at the path's highest point."}, "run_times": ["a first look at one charge, with several r²SCAN relaxations side by side, in our DFT code (65 atoms): 3,843 s on 16 vCPUs (AMD EPYC).", "a stretch of the search, which is many r²SCAN relaxations and elastic bands, in our DFT code, 8 runs (65 to 145 atoms): 3,477 to 8,681 s each on 32 vCPUs (AMD EPYC).", "r²SCAN single point, in our DFT code, 4 runs (65 atoms): 50 to 156 s each on 16 vCPUs (AMD EPYC).", "r²SCAN single point, at the higher cutoff and on the finer mesh, in our DFT code, 8 runs (145 atoms): 582 to 1,613 s each on 16 vCPUs (AMD EPYC).", "relaxations in r²SCAN and then in HSE06, in our DFT code, 3 runs (65 atoms): 663 to 1,262 s each on 16 vCPUs (AMD EPYC).", "relaxations in r²SCAN and then in HSE06, in our DFT code, 2 runs (65 atoms): 1,286 to 2,251 s each on 32 vCPUs (AMD EPYC).", "elastic bands in r²SCAN and then in HSE06, with their ends' relaxations, in our DFT code, 10 runs (65 atoms): 2,118 to 13,073 s each on 32 vCPUs (AMD EPYC, Intel Xeon).", "HSE06 single point, in our DFT code (65 atoms): 825 s on 16 vCPUs (AMD EPYC).", "HSE06 single point, in our DFT code (65 atoms): 715 s on 32 vCPUs (AMD EPYC)."]}